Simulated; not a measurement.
{"formula": "TiCoBeGa", "space_group": "F-43m", "property": "relaxed structure and formation energy", "method": {"name": "r²SCAN", "program": "dft", "known_error": "On alloys and other crystals with few anions or none in our tests, it missed measured formation enthalpies by 0.05 eV per atom and volumes by 1.5% on average. Its competing phases and elements may have used any of our builds. Put on one zero, their energies agreed within 0.13 meV per atom in nine of ten, but about one magnetic run in fifty ended in another state."}, "notes": ["A learned potential took the relaxation's first steps, and DFT finished it. No distortion of lower symmetry was looked for, except any that an order of spins or orbitals brings, so the crystal may be unstable against one.", "The hull is built from a list of measured and predicted phases of these elements, in the same method. Most of those were relaxed by a learned potential and then loosely by DFT, which in a few left the potential's cell as it was.", "In our tests the cohesive energies of 22 transition metals missed by 0.4 eV per atom on average, and a compound carries its elements' errors in proportion.", "Our list of phases has no other structure of this formula, so none was compared.", "r²SCAN puts the magnetic metals Cr, Fe and Co too low in energy beside many of their compounds, so one that has been made can seem unstable, most of all where that element is among its competing phases. In our tests, the formation energies of CoSb, Co₂P, Zr₂Co, HfCo₂, FeGe, FeSi and Cr₃Si lay about 0.1 to 0.2 eV per atom above measured ones, but those of Pt's alloys with Cr or Fe (CrPt₃, FePt, FePt₃ and Fe₃Pt) lay about as far below.", "In an intermetallic compound, boride, carbide or silicide of a transition metal, the gap in r²SCAN can be too wide as well as too narrow."], "caution": "Some of these results are doubtful; see the notes after them.", "values": {"formation_energy_eV_per_atom": -0.352, "energy_above_hull_meV_per_atom": 82, "cohesive_energy_eV_per_atom": 4.36, "band_gap_eV": 0.48, "gap_is_direct": false, "least_direct_gap_eV": 1.37, "density_g_per_cm3": 6.57, "volume_Å3_per_atom": 11.73, "magnetic_order": "none", "dimensions_of_bonding": 3, "is_polar": false, "nearest_neighbours_Å": {"Co–Ga": 2.48, "Ti–Be": 2.48, "Ti–Co": 2.48}, "neighbours": {"Ti": "4 Co at 2.48 Å, 4 Be at 2.48 Å and 6 Ga at 2.86 Å", "Co": "4 Ti at 2.48 Å, 4 Ga at 2.48 Å and 6 Be at 2.86 Å", "Be": "4 Ti at 2.48 Å, 4 Ga at 2.48 Å and 6 Co at 2.86 Å", "Ga": "4 Co at 2.48 Å, 4 Be at 2.48 Å and 6 Ti at 2.86 Å"}, "lowest_mixture_of_other_formulas": [{"formula": "TiBeGa", "space_group": "P6_3/mmc", "share_of_atoms": 0.429, "formation_energy_eV_per_atom": -0.431, "structure_is_from": "OQMD"}, {"formula": "Co2TiGa", "space_group": "Fm-3m", "share_of_atoms": 0.429, "formation_energy_eV_per_atom": -0.509, "structure_is_from": "the Materials Project"}, {"formula": "CoBe3", "space_group": "I4/mmm", "share_of_atoms": 0.143, "formation_energy_eV_per_atom": -0.224, "structure_is_from": "the Materials Project"}], "energy_above_that_mixture_meV_per_atom": 82}, "structure": {"cell": {"a": 5.725}, "sites": [["Ti", "4a", 0, 0, 0], ["Co", "4c", 0.25, 0.25, 0.25], ["Be", "4d", 0.75, 0.75, 0.75], ["Ga", "4b", 0.5, 0.5, 0.5]], "relaxed_in": "r²SCAN", "before_relaxation": {"source": "a calculated one from the Open Quantum Materials Database", "space_group": "F-43m", "cell": {"a": 5.743}, "sites": [["Ti", "4a", 0, 0, 0], ["Co", "4c", 0.25, 0.25, 0.25], ["Be", "4d", 0.75, 0.75, 0.75], ["Ga", "4b", 0.5, 0.5, 0.5]]}}, "notes_on_the_results": {"notes": ["With a gap as narrow as this crystal's, r²SCAN can put the wrong valley lowest, as it does in Ge.", "The formation energy is relative to ω-Ti (lower in r²SCAN than its usual form), ferromagnetic fcc Co (lower in r²SCAN than its usual form), hcp Be and α-Ga.", "No moments survive from a start with parallel spins.", "The band gap is indirect, from L to X. The least direct gap lies at a point near k = (0.99, 0.31, 0). Here k is in the reciprocal axes of the conventional cell."]}, "run_times": {"relaxation_and_ground_state": ["The learned potential PET-OMat, first guess at the structure, which DFT may not use (4 atoms): 10 s on 4 vCPUs (AMD EPYC).", "r²SCAN single point, 3 runs (4 atoms): from 6 s (9×9×9 k-mesh) to 9 s (6×6×6 k-mesh, spin-polarised) on 4 vCPUs (Intel Xeon), summing to 22 s.", "r²SCAN relaxation (4 atoms, 7×7×7 k-mesh, 5 steps): 7 s on 4 vCPUs (Intel Xeon).", "r²SCAN single point with band energies, 3 runs (4 atoms, 8×8×8 k-mesh): from 6 s (bands at 40 k-points) to 8 s (bands at 98 k-points) on 4 vCPUs (Intel Xeon), summing to 20 s.", "Together these used 3.9 vCPU-minutes."]}}